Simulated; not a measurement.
{"formula": "CsPtNpO6", "space_group": "Imma", "property": "band gap", "method": {"name": "HSE06, without phonons or spin–orbit coupling", "program": "dft"}, "notes": ["HSE06 exaggerates a metal's splitting of the spins, and can make a half-metal of one that really has no such gap, or no moments.", "The calculation keeps the crystal's symmetry, so it could miss a gap that needs orbitals or charges to order, or atoms to pair.", "Spin–orbit coupling, which is left out, can open a gap in a partly filled 4d or 5d shell.", "The remaining notes are on the crystal's structure and ground state.", "A partly filled 5f shell has several states in r²SCAN, and a calculation can end in one that is up to 0.1 eV per atom above the lowest, with another gap and another ranking of the magnetic orders.", "The ground state's moments on neptunium are the spins alone, without the orbital moments that spin–orbit coupling brings. The real moments on neptunium, and their order, may be quite different, or they may vanish.", "r²SCAN puts the filled 5f levels of neptunium too high and the empty ones too low, which can close a gap, and then makes its magnetic order unreliable.", "Without a U, r²SCAN can turn an insulating oxide or halide with moments into a metal.", "r²SCAN can give a metal moments that are too large, or that the real one lacks, and can choose the wrong order."], "caution": "Some of these results are doubtful; see the notes after them.", "structure": {"cell": {"a": 7.174, "b": 7.798, "c": 10.568}, "sites": [["Cs", "4e", 0, 0.25, 0.6199], ["Pt", "4c", 0.25, 0.25, 0.25], ["Np", "4a", 0, 0, 0], ["O", "4e", 0, 0.25, 0.3203], ["O", "4e", 0, 0.25, 0.9255], ["O", "16j", 0.1972, 0.0673, 0.1249]], "relaxed_in": "r²SCAN", "starting_structure": "a calculated one from the Alexandria database"}, "values": {"band_gap_eV": 0.0, "gap_of_one_spin_eV": 1.47, "sizes_of_the_largest_moments_within_atomic_spheres_μB": {"Np": 1.01, "O": 0.52, "Pt": 0.22}}, "ground_state": {"method": "r²SCAN", "program": "dft", "energy_above_hull_meV_per_atom": 57, "band_gap_eV": 0.0, "band_gap_with_spin_orbit_eV": 0.0, "magnetic_order": "ferrimagnetic"}, "notes_on_the_results": {"notes": ["It is a half-metal in HSE06: the majority spin has a gap of 1.47 eV, with the Fermi level about 0.1 eV above the gap's lower edge.", "HSE06's state is the lower of two that were found with the d or f orbitals filled differently, by 6 meV per atom.", "In r²SCAN it isn't a half-metal.", "HSE06's run for the gap ends with other moments than the ground state's: the net moment per formula unit goes from 0.05 to 0.50 μB.", "The remaining notes are on the crystal's structure and ground state.", "In its magnetic order, a distortion shifts atoms by up to 0.02 Å, which is averaged out in the structure that is given."], "on_the_method": {"known_error": "In our tests HSE06 and r²SCAN disagreed on which magnets are half-metals, as on Co₂MnSi and Co₂FeSi, and we have no test of one spin's gap against measurement."}}, "run_times": {"this_property": ["HSE06 single point with band energies, 2 runs (36 atoms, 30 k-points, bands at 8 k-points, spin-polarised): 28 to 43 min each on 32 vCPUs (Intel Xeon).", "PBEsol+U single point, 6 runs (36 atoms, 4 k-points, spin-polarised): 54 s to 8.4 min each on 4 vCPUs (Intel Xeon), summing to 17 min.", "PBEsol+U search for the lowest filling of the orbitals (36 atoms, 4 k-points, spin-polarised, light settings): 5.6 min on 4 vCPUs (Intel Xeon).", "Together these used 39 vCPU-hours."]}}